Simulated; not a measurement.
{"formula": "AlMo4S8", "space_group": "F-43m", "property": "refractive index and optical absorption", "method": {"name": "r²SCAN by independent particles, moved to HSE06's gap, without excitons, local fields, phonons or spin–orbit coupling", "program": "dft", "known_error": "We have no test on magnets, and in our tests on 54 other crystals with direct gaps over 1.2 eV, it missed the refractive index measured below the gap by 3% on average."}, "notes": ["The onsets share the error of HSE06's gap. We have no test on such magnets, and in our tests on 44 magnetic insulators of 3d metals HSE06 missed the measured gap by 0.7 eV on average.", "Coordinates of k are in the reciprocal axes of the conventional cell.", "The remaining notes are on the crystal's structure and ground state.", "r²SCAN can choose the wrong magnetic order, or give one to a crystal that really has none."], "caution": "Some of these results are doubtful; see the notes after them.", "values": {"refractive_index_at_long_wavelengths": 3.3, "electronic_permittivity": 10.9, "refractive_index_at_589_nm": 3.54, "abbe_number": null, "onset_of_direct_absorption_at_1_per_μm_eV": 1.11, "onset_above_band_gap_eV": 0.11, "onset_of_direct_absorption_at_10_per_μm_eV": 1.35, "direct_absorption_at_589_nm_per_μm": 9.5, "efficiency_of_an_ideal_solar_cell_0.5_μm_thick_by_direct_absorption_percent": 21.3}, "structure": {"cell": {"a": 9.786}, "sites": [["Al", "4a", 0, 0, 0], ["Mo", "16e", 0.3984, 0.3984, 0.3984], ["S", "16e", 0.134, 0.134, 0.134], ["S", "16e", 0.6332, 0.6332, 0.6332]], "relaxed_in": "r²SCAN", "starting_structure": "a measured one from the Crystallography Open Database"}, "ground_state": {"method": "r²SCAN", "program": "dft", "energy_above_hull_meV_per_atom": 0, "magnetic_order": "ferromagnetic", "kind_of_order_is_decided_in_this_method": false}, "notes_on_the_results": {"notes": ["Every transition is moved up by 0.68 eV, which makes the least direct gap 1.11 eV, as in HSE06. The band gap in HSE06 is 1.00 eV, and without phonons nothing is absorbed between the two.", "The transition across r²SCAN's least direct gap, at a point near k = (0.8, 0.5, 0.2), is weak: its Kane energy 2|p|²/m is 0.02 eV, as a mean over polarisations. The first transition at that point whose mean Kane energy is 1 eV or more lies 2.49 eV higher.", "Up to 8 eV, the mean ε₂, smoothed, has 5 peaks, of which the lowest in energy and the most prominent are 3.8 at 1.4 eV, 9.6 at 3.1 eV, 14 at 4.5 eV and 13 at 6.4 eV.", "Light of 589 nm lies above the direct gap, so the index there is the real part of a complex one, which we haven't tested and which can change fast with the wavelength. The mean index rises by 0.5381 from 656 to 486 nm, for an Abbe number of 4.7, which doesn't count, since the crystal absorbs at or near those wavelengths.", "Sunlight (AM1.5G) offers 48.2 mA/cm² above the band gap of 1.00 eV, of which a film 500 nm thick on a mirror, with no reflection at its front, absorbs 33.1. With only the radiative loss of a perfect absorber with that gap, a film's efficiency would be 21.3%. That is as uncertain as the absorption near the edge.", "The shift exceeds the gap that it corrects, so the strength of the absorption near the edge is uncertain. Where that absorption is strong, the index is uncertain too, even at long wavelengths. In a magnet one shift for all transitions is crude, and those within an ion's own shell, which colour many such crystals, are missing. Its magnetic order, with its orbitals, has less symmetry than the given structure, and so adds to any difference between polarisations. Domains, or warmth, would average that part out.", "The order of its spins splits polarisations that the given structure makes alike, so the spread of the onsets is unsure, and the birefringence may owe something to that order.", "HSE06 can hold up moments and open a false gap in a compound of a 4d or 5d metal that is really a metal, as many ruthenates and molybdates are.", "The remaining notes are on the crystal's structure and ground state.", "The magnetic order is undecided, since the lowest states are too close to rank with confidence.", "A distortion to a lower symmetry strains the crystal by up to 1.2% and shifts atoms by up to 0.05 Å, which is averaged out in the structure that is given.", "In r²SCAN, a gap as narrow as this crystal's is often half the real one, or less."]}, "run_times": {"this_property": ["HSE06 single point with band energies (13 atoms, 3×3×3 k-mesh, bands at 4 k-points, spin-polarised): 48 s on 16 vCPUs (AMD EPYC).", "PBEsol+U single point (13 atoms, 16 k-points, spin-polarised): 11 s on 4 vCPUs (AMD EPYC).", "HSE06 single point (13 atoms, 3×3×3 k-mesh, spin-polarised): 60 s on 16 vCPUs (Intel Xeon).", "r²SCAN single point with independent-particle optics, 2 runs (13 atoms, 243 k-points, spin-polarised): 19 s (1 k-point for the optics, 36 empty bands) and 4.9 min (67 empty bands) on 16 vCPUs (AMD EPYC).", "Together these used 1.9 vCPU-hours."]}}